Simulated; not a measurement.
{"formula": "Y2CuZn3", "space_group": "Pmm2", "property": "relaxed structure and formation energy", "method": {"name": "r²SCAN", "program": "dft", "known_error": "On alloys and other crystals with few anions or none in our tests, it missed measured formation enthalpies by 0.05 eV per atom and volumes by 1.5% on average. Its competing phases and elements may have used any of our builds. Put on one zero, their energies agreed within 0.13 meV per atom in nine of ten, but about one magnetic run in fifty ended in another state."}, "notes": ["A learned potential took the relaxation's first steps, and DFT finished it. No distortion of lower symmetry was looked for, except any that an order of spins or orbitals brings, so the crystal may be unstable against one.", "The hull is built from a list of measured and predicted phases of these elements, in the same method. Most of those were relaxed by a learned potential and then loosely by DFT, which in a few left the potential's cell as it was.", "In our tests the cohesive energies of 22 transition metals missed by 0.4 eV per atom on average, and a compound carries its elements' errors in proportion.", "The states at the Fermi level are averaged over about 0.1 eV.", "A label such as Y1 counts that element's sites, in the structure's order.", "The formation energy is relative to hcp Y (ferromagnetic in r²SCAN, unlike the real metal; the moments lower that metal by about 40 meV per Y atom), fcc Cu and hcp Zn.", "Our list of phases has no other structure of this formula, so none was compared."], "structure": {"cell": {"a": 3.543, "b": 4.36, "c": 7.585}, "sites": [["Y", "1a", 0, 0, 0], ["Y", "1b", 0, 0.5, 0.4837], ["Cu", "1c", 0.5, 0, 0.3256], ["Zn", "1c", 0.5, 0, 0.6567], ["Zn", "1d", 0.5, 0.5, 0.1587], ["Zn", "1d", 0.5, 0.5, 0.8235]], "relaxed_in": "r²SCAN", "before_relaxation": {"source": "a calculated one from the Alexandria database", "space_group": "Pmm2", "cell": {"a": 3.563, "b": 4.381, "c": 7.69}, "sites": [["Y", "1a", 0, 0, 0], ["Y", "1b", 0, 0.5, 0.4847], ["Cu", "1c", 0.5, 0, 0.3265], ["Zn", "1c", 0.5, 0, 0.6563], ["Zn", "1d", 0.5, 0.5, 0.1585], ["Zn", "1d", 0.5, 0.5, 0.8246]]}}, "values": {"formation_energy_eV_per_atom": -0.382, "energy_above_hull_meV_per_atom": 19, "cohesive_energy_eV_per_atom": 3.14, "band_gap_eV": 0.0, "states_at_fermi_level_per_eV_per_atom": 0.72, "unenhanced_sommerfeld_coefficient_mJ_per_K2_per_mol_of_atoms": 1.69, "density_g_per_cm3": 6.2, "volume_Å3_per_atom": 19.53, "magnetic_order": "none", "dimensions_of_bonding": 3, "is_polar": true, "nearest_neighbours_Å": {"Cu–Zn": 2.51, "Zn–Zn": 2.52, "Y–Cu": 3.04, "Y–Zn": 3.04}, "neighbours": {"Y1": "2 Cu at 3.04 Å, 10 Zn (4 at 3.06, 4 at 3.11 and 2 at 3.15 Å) and 2 Y at 3.54 Å", "Y2": "8 Zn (2 at 3.04, 4 at 3.10 and 2 at 3.13 Å), 4 Cu at 3.05 Å and 2 Y at 3.54 Å", "Cu": "3 Zn (1 at 2.51 and 2 at 2.52 Å) and 6 Y (2 at 3.04 and 4 at 3.05 Å)", "Zn1": "1 Cu at 2.51 Å, 2 Zn at 2.52 Å and 6 Y (4 at 3.10 and 2 at 3.15 Å)", "Zn2": "2 Cu at 2.52 Å, 1 Zn at 2.54 Å and 6 Y (2 at 3.04 and 4 at 3.06 Å)", "Zn3": "3 Zn (2 at 2.52 and 1 at 2.54 Å) and 6 Y (4 at 3.11 and 2 at 3.13 Å)"}, "shortest_distances_of_other_pairs_Å": {"Cu–Cu": 3.54}, "lowest_mixture_of_other_formulas": [{"formula": "YZn2", "space_group": "Imma", "share_of_atoms": 0.75, "formation_energy_eV_per_atom": -0.453, "structure_is_by_analogy": true}, {"formula": "YCu2", "space_group": "Imma", "share_of_atoms": 0.25, "formation_energy_eV_per_atom": -0.244, "structure_is_from": "the Materials Project"}], "energy_above_that_mixture_meV_per_atom": 19}, "notes_on_the_results": {"notes": ["The relaxed crystal is itself among the listed phases, one from Alexandria.", "No lower state came from starting with parallel or opposed spins."]}, "run_times": {"relaxation_and_ground_state": ["The learned potential PET-MAD, first guess at the structure, which DFT may not use (6 atoms): 20 s on 4 vCPUs (AMD EPYC).", "r²SCAN single point, 11 runs: from 9 s (6 atoms, 280 k-points, light settings) to 33 s (12 atoms, 160 k-points, spin-polarised, light settings) on 4 vCPUs (AMD EPYC), summing to 3.2 min.", "r²SCAN single point, 2 runs (12 atoms, 144 k-points, spin-polarised, light settings): 14 s each on 16 vCPUs (AMD EPYC).", "r²SCAN relaxation (6 atoms, 336 k-points, 5 steps): 23 s on 4 vCPUs (AMD EPYC).", "r²SCAN relaxation (6 atoms, 770 k-points, 5 steps): 14 s on 16 vCPUs (AMD EPYC).", "r²SCAN single point with band energies (6 atoms, 378 k-points, bands at 324 k-points): 9 s on 16 vCPUs (AMD EPYC).", "Together these used 29 vCPU-minutes."]}}